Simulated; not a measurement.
{"formula": "SrYF5", "space_group": "C2/c", "property": "point defect", "of": {"defect": "interstitial F"}, "method": {"name": "HSE06 supercell at one k-point, with the atoms held where r²SCAN left them after a search in PBEsol, and corrected for its size", "program": "VASP 6.6.1, with our DFT code for the band gap and the permittivities, and pydefect 0.10.1 for the correction"}, "notes": ["Charges from +1 to −1 were calculated, in a supercell of 56 atoms whose images lie 9.8 Å apart. There, at one mean-value k-point, away from Γ, VASP relaxed eleven defect structures with PBEsol, and then, with r²SCAN, the best at each charge that the defect held. A relaxation stops, often at its first step in the second functional, once it is predicted to gain under 4 meV more in the first or 8 meV in the second, and that gain is counted. One that runs out of steps may have up to 50 meV left. The size correction (after Kumagai and Oba) uses a static permittivity of 8 to 32 by axis.", "Each charge's spin was chosen at a k-point that splits degenerate levels, and in PBEsol unless another came close there, so a higher one may be the true one. Only its likeliest places were calculated, so a lower one may have been missed. Only the nearest neighbours are listed, so longer bonds may be left out.", "The remaining notes are on the crystal's structure and ground state.", "The gap of a halide in r²SCAN is typically 25 to 35% too narrow, by our tests."], "caution": "Some of these results are doubtful; see the notes after them.", "structure": {"cell": {"a": 4.289, "b": 15.66, "c": 5.673, "beta": 93.2}, "sites": [["Sr", "4e", 0, 0.1766, 0.25], ["Y", "4e", 0, 0.4239, 0.25], ["F", "4e", 0, 0.8757, 0.25], ["F", "8f", 0.0081, 0.3106, 0.0007], ["F", "8f", 0.2354, 0.4617, 0.6028]], "relaxed_in": "r²SCAN", "starting_structure": "a calculated one, made by putting other elements into a structure from the Materials Project or the Crystallography Open Database and relaxing it with the learned potential PET-OMat"}, "values": {"host_band_gap_eV": 9.48, "stable_charges": [1, 0, -1], "transition_levels": [{"charges": "+1/0", "above_valence_band_eV": 0.8, "below_conduction_band_eV": 8.69}, {"charges": "0/-1", "above_valence_band_eV": 2.04, "below_conduction_band_eV": 7.45}]}, "ground_state": {"method": "r²SCAN", "program": "our DFT code", "energy_above_hull_meV_per_atom": 16, "magnetic_order": "none"}, "notes_on_the_results": {"notes": ["VASP then ran HSE06 on three of the defect's structures and on the perfect cell, with the atoms held. Those are the states that were stable in r²SCAN or might become so, and the hybrid hasn't tested any other charge. The valence-band top is the perfect cell's highest level, moved by r²SCAN's step from its k-point to the true top, and the gap of 9.5 eV is HSE06's by our DFT code.", "As the Fermi level rises through the gap, the defect's charge goes from +1 to 0, then −1. (+1/0) lies 0.80 eV above the valence-band top and 8.69 eV below the conduction-band bottom. (0/−1) lies 2.04 eV above the valence-band top and 7.45 eV below the conduction-band bottom.", "Counting from the valence-band top, the study from r²SCAN's energies, in the same gap, has (+1/0) at 1.06 eV; (0/−1) at 2.11 eV.", "At a charge of −1, it has 2 Y at 2.17 to 2.35 Å, 6 F at 2.35 to 2.59 Å and 1 Sr at 2.37 Å. At a charge of 0, with one unpaired electron and 89% of the atoms' spin on two F, it has 2 F at 1.92 to 2.12 Å. At a charge of +1, it has 2 F at 1.67 to 1.75 Å.", "At a charge of +1, HSE06 leaves a force of 1.1 eV/Å, net of any in the perfect cell, on an atom, so that state might gain up to some tenths of an eV by relaxing.", "In the study in r²SCAN, the last hole at a charge of +1 is bound hardly more deeply, if at all, than one that traps itself in the perfect crystal, which gains 1.85 eV with its self-interaction avoided. So it may belong or pass to the host, and that charge may not be stable. HSE06 often makes so wide a gap too narrow, by a few tenths of an eV or, in the widest, by over 2 eV, so levels may lie further from one edge or both than is given, and one just inside the true gap may be missed."], "on_the_method": {"known_error": "This sort of defect wasn't checked systematically, but donors' levels deeper than 0.1 eV were 0.3 eV from measured ones on average, and anion vacancies' 0.5 eV."}}, "run_times": {"this_property": ["Our DFT code, r²SCAN single point (14 atoms, 48 k-points): 7 s on 4 vCPUs (AMD EPYC).", "Our DFT code, HSE06 single point with band energies (14 atoms, 36 k-points, bands at 3 k-points): 39 s on 16 vCPUs (AMD EPYC).", "Our DFT code, r²SCAN single point with band energies (14 atoms, 108 k-points, bands at 4 k-points): 11 s on 4 vCPUs (AMD EPYC).", "Our DFT code, r²SCAN DFPT Γ-point phonons, permittivity and Born charges with their ground state (14 atoms, 48 k-points, further k-points of its own for the field's response): 29 s on 16 vCPUs (AMD EPYC).", "pydefect, finite-size charge corrections, 14 runs: 2 to 4 s each on 4 vCPUs, summing to 33 s.", "Its runs, timed or not, include those on the perfect crystal, and the semilocal search for the defect's structures."]}}